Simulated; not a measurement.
{"formula": "C2H6CuISe", "space_group": "P2_1/c", "property": "orbital make-up of the electronic states", "method": {"name": "r²SCAN+rVV10, with Löwdin's projections of the states", "program": "our DFT code", "known_error": "In our tests on 61 crystals, our DFT code and VASP agreed within 0.05 eV on a centre and 1 point on a share nine times in ten, but another choice of orbitals often changes a share by 10 to 60% of itself, and typically moves a centre by 0.1 eV, or by 0.3 for an early metal's d and 0.7 for a metal's p."}, "notes": ["Our DFT code projects the states on free atoms' orbitals, made orthogonal by Löwdin's method, and our own script averages over energy, so counts and shares are approximate.", "A shell's centre is the mean energy of the middle 80% of its filled states, over all its element's atoms, and its marks are the means around their 10% and 90% points. Its count includes its share of the bonds, so a formally empty shell has one too.", "Energies are from the valence-band top, and states are counted down to −12 eV, or −17 for C 2p, Se 4p and I 5p. A shell may have gaps between its marks, so its centre is a mean and needn't be a level. Weight in a distant band can pull a mark far out, and the centre too.", "The shares of the highest filled and the lowest empty state are means over any states that are degenerate with them. Those within 0.3 eV can differ, since a flatter band nearby can outweigh that state.", "The rest of the states lies in shells that aren't named, such as most elements' outer s, or in no orbital, as between the atoms. Most metals' empty p shells aren't projected on, so their neighbours' counts and shares take in part of that weight.", "These states are calculated without spin–orbit coupling, which would split I 5p and Se 4p.", "The remaining notes are on the crystal's structure and ground state.", "r²SCAN binds monovalent Cu in halides too weakly against divalent Cu and the metal, by 0.3 to 0.5 eV for each Cu atom in our tests against measurement. So it makes the real CuCl, CuBr and CuI unstable, and halides with less Cu too stable.", "r²SCAN+rVV10 puts Cu's and Ag's filled d levels too high, so such a compound's gap is typically 0.6 to 1.1 eV too narrow, and can close."], "values": {"filled_shells": {"Cu 3d": {"electrons_per_atom": 9.8, "centre_eV": -1.48, "lower_mark_eV": -3.1, "upper_mark_eV": -0.5}, "C 2p": {"electrons_per_atom": 3.4, "centre_eV": null, "lower_mark_eV": null, "upper_mark_eV": -4.3}, "H 1s": {"electrons_per_atom": 0.6, "centre_eV": -6.43, "lower_mark_eV": -10.0, "upper_mark_eV": -4.4}, "Se 4p": {"electrons_per_atom": 4.0, "centre_eV": null, "lower_mark_eV": null, "upper_mark_eV": -1.4}, "I 5p": {"electrons_per_atom": 5.5, "centre_eV": -2.38, "lower_mark_eV": -4.0, "upper_mark_eV": -0.5}}, "shares_within_0.3_eV_of_the_valence_band_top_percent": {"Cu 3d": 53, "I 5p": 27, "Se 4p": 15, "H 1s": 1, "C 2p": 1, "the rest": 2}, "shares_within_0.3_eV_of_the_conduction_band_bottom_percent": {"Se 4p": 34, "C 2p": 17, "H 1s": 8, "I 5p": 3, "Cu 3d": 3, "the rest": 35}, "shares_of_the_highest_filled_state_percent": {"Cu 3d": 48, "I 5p": 39, "Se 4p": 9, "H 1s": 1, "C 2p": 1, "the rest": 2}, "shares_of_the_lowest_empty_state_percent": {"Se 4p": 34, "C 2p": 16, "H 1s": 8, "I 5p": 4, "Cu 3d": 3, "the rest": 36}}, "structure": {"cell": {"a": 7.594, "b": 7.024, "c": 10.885, "beta": 91.45}, "sites": [["Cu", "4e", 0.0037, 0.0457, 0.3814], ["C", "4e", 0.212, 0.6233, 0.381], ["C", "4e", 0.3543, 0.638, 0.6958], ["H", "4e", 0.1003, 0.5787, 0.4345], ["H", "4e", 0.2741, 0.5012, 0.3384], ["H", "4e", 0.3049, 0.7058, 0.4371], ["H", "4e", 0.337, 0.5271, 0.6268], ["H", "4e", 0.4171, 0.7363, 0.1581], ["H", "4e", 0.4266, 0.5834, 0.7761], ["Se", "4e", 0.1208, 0.7095, 0.7514], ["I", "4e", 0.2606, 0.1426, 0.5281]], "relaxed_in": "r²SCAN+rVV10", "starting_structure": "a calculated one from the Materials Project"}, "ground_state": {"method": "r²SCAN+rVV10", "program": "our DFT code", "energy_above_hull_meV_per_atom": 60, "magnetic_order": "none"}, "notes_on_the_results": {"notes": ["Part of C 2p lies far down, among the s bands, which pull its lower mark down to −8.2 eV, and can pull its centre too, which comes out at −6.17 eV, so neither is given as a value.", "Part of Se 4p lies far down, among the s bands, which pull its lower mark down to −8.8 eV, and can pull its centre too, which comes out at −4.56 eV, so neither is given as a value."]}, "run_times": {"this_property": ["Our DFT code, r²SCAN+rVV10 single point with density of states (44 atoms, 48 k-points, 320-point k-mesh for the density of states): 91 s on 16 vCPUs (AMD EPYC)."]}}